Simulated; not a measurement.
{"formula": "Ba7Ti2Nb4O21", "space_group": "R-3m", "property": "large polarons", "method": {"name": "r²SCAN, by Fröhlich's model and Feynman's solution of it, from the band masses, the Born charges and the vibrations at Γ", "program": "dft", "known_error": "In our tests on six simple semiconductors and halides, the electrons' coupling lay within 20% of the value that follows from measurements in five (listed by Devreese, arXiv:cond-mat/0004497) and was half of it in CuCl (whose measured phonon we took from memory), and holes, edges of d or f bands and compounds of Pb, Bi or Po weren't tested."}, "notes": ["Masses are in electron masses, at the polar phonons' energy from each band edge, and α is the Fröhlich coupling. The model leaves out short-range forces, which can trap a carrier whatever its α.", "Here k is in the reciprocal vectors of the cell that is given.", "The remaining notes are on the crystal's structure and ground state.", "In a wide-gap oxide of Ti, V, Nb, Ta, Mo or W, the gap in r²SCAN is typically 0 to 15% below the measured edge of absorption, by our tests."], "values": {"electron_frohlich_coupling": 4.2, "electron_polaron_binding_meV": 278, "electron_polaron_mass_m_e": null, "hole_frohlich_coupling": null, "hole_polaron_binding_meV": null, "hole_polaron_mass_m_e": null, "mean_longitudinal_polar_phonon_meV": 63}, "structure": {"cell": {"a": 5.775, "c": 49.599}, "sites": [["Ba", "3a", 0, 0, 0], ["Ba", "6c", 0, 0, 0.1497], ["Ba", "6c", 0, 0, 0.236], ["Ba", "6c", 0, 0, 0.3817], ["Ti", "6c", 0, 0, 0.0749], ["Nb", "6c", 0, 0, 0.3079], ["Nb", "6c", 0, 0, 0.4559], ["O", "9e", 0.5, 0, 0], ["O", "18h", 0.1626, 0.8374, 0.0927], ["O", "18h", 0.1636, 0.8364, 0.4729], ["O", "18h", 0.1642, 0.8358, 0.7128]], "relaxed_in": "r²SCAN", "starting_structure": "a calculated one from the Materials Project"}, "ground_state": {"method": "r²SCAN", "program": "dft", "energy_above_hull_meV_per_atom": 1, "magnetic_order": "none"}, "notes_on_the_results": {"notes": ["ε∞ is 4.74 and ε₀ is 49.7, and 1/ε∞ − 1/ε₀, as a mean over directions, is 0.189. The longitudinal polar modes that screen most lie between 31 and 96 meV. One mean stands for them only roughly.", "Electrons, at Γ: the conductivity mass is 1.9, and α uses ⟨√m⟩² = 2.1. Summed over the polar modes, α is 4.20, and with a mean phonon of 62 meV the length √(ħ/2mω) is 5.4 Å. The polaron is bound by 278 meV, and its mass is 6.9. With the band's anisotropy, the coupling adds to the polaron's mass, to first order, as α = 5.10 would in a round band. By direction and band, the masses run from about 0.94 to 16 or more, so one mass stands for them only roughly. So heavy a carrier, with so short a length, may really be a small polaron, which this model doesn't describe. The band is no ellipsoid, and by a rough estimate its warping could change the polaron's mass by over a fifth. So the polaron's mass counts as no value.", "Holes, at the zone-boundary point k = (0, 0, 1.5): the conductivity mass is 4.7, and α uses ⟨√m⟩² = 4.4, over 3 bands. Summed over the polar modes, α is 6.08, and with a mean phonon of 63 meV the length √(ħ/2mω) is 3.7 Å. The polaron is bound by 429 meV, and its mass is 37. The bands' mixing, which is left out, would make the polaron heavier. By direction and band, the masses run from about 1.1 to 13 or more, so one mass stands for them only roughly. The polaron's binding and mass are unsure, since so strongly coupled a carrier may well trap itself and hop, which a large polaron's model doesn't describe. None of these numbers for the holes counts as a value, since in some directions their band turns back short of the energy at which its mass is fitted, so that the fitted masses jump from one direction to the next.", "Each band within 0.12 eV of an edge is calculated out to 0.4 Å⁻¹ from it, and interpolated smoothly between the calculated directions. The conductivity mass is from the carriers' mean squared speed in those bands, by Boltzmann's weights. Their kT is set to two fifths of the phonons' energy, so that a parabolic band's current would be carried at that energy.", "For the coupling and the range of masses, a band is taken as a parabola in each direction, which understates α and the polaron's mass where it flattens further out. Where it doesn't reach the phonons' energy, the parabola is fitted where it comes nearest to that, and is rough. In the coupling, a split-off band counts by its Boltzmann factor at 300 K, or is left out if it's over 0.04 eV away and flat in some direction. A polaron's mass is the conductivity mass times the factor that Feynman's whole solution gives for the ellipsoid that best fits its band."]}, "run_times": {"this_property": ["r²SCAN DFPT Γ-point phonons, permittivity and Born charges with their ground state (34 atoms, 25 k-points, further k-points of its own for the field's response): 84 s on 16 vCPUs (AMD EPYC).", "r²SCAN DFPT Γ-point phonons with their ground state (34 atoms, 100 k-points): 2.5 min on 16 vCPUs (AMD EPYC).", "r²SCAN single point with band energies, 2 runs (34 atoms, 25 k-points, bands at 56 k-points): 20 to 22 s each on 16 vCPUs (Intel Xeon).", "r²SCAN single point with band energies (34 atoms, 25 k-points, bands at 169 k-points): 48 s on 16 vCPUs (Intel Xeon).", "Together these used 87 vCPU-minutes."]}}